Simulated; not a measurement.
{"formula": "Ca2Pt6AlB", "space_group": "R-3m", "property": "optical response and colour of a metal", "method": {"name": "r²SCAN", "program": "dft", "known_error": "In our tests on 21 metals, its reflectance near 633 nm missed the measured one by 4 percentage points in the median, but by 19 to 28 in copper, TiN and AuAl₂, and in an earlier test by 38 in VN."}, "notes": ["The spectrum is that of independent particles, without local fields or spin–orbit coupling. The free electrons' damping isn't calculated, but taken as 0.1 eV. The transitions between bands are smeared by 0.1 eV, and their lifetimes, which would smooth peaks and dips, are left out.", "A reflectance is a flat surface's at normal incidence, and the colour is that of its mirror reflection in daylight. They and ε are means over polarisations. The film is free-standing and has that mean ε, and the sunlight is AM1.5G. The sphere is far smaller than the wavelength, and a value for a range is a mean over photon energy.", "The lowest plasmon is taken as the first energy at which ε₁ rises through zero with an ε₂ under 2, or under 5 if that zero is sharp."], "structure": {"cell": {"a": 5.638, "c": 19.224}, "sites": [["Ca", "6c", 0, 0, 0.2898], ["Pt", "18h", 0.1593, 0.8407, 0.103], ["Al", "3a", 0, 0, 0], ["B", "3b", 0, 0, 0.5]], "relaxed_in": "r²SCAN", "starting_structure": "a calculated one from the Alexandria database"}, "values": {"unscreened_plasma_energy_of_free_electrons_eV": 4.01, "least_unscreened_plasma_energy_over_polarisations_eV": 3.89, "polarisation_of_plasmon_and_onset": "none, as they are those of the mean ε", "lowest_plasmon_eV": null, "interband_onset_eV": null, "reflectance_percent": {"450 nm": 52, "550 nm": 52, "633 nm": 53, "650 nm": 53}, "permittivity_at_633_nm": {"ε1": 1.2, "ε2": 19}, "interband_ε2": {"0.5 eV": 27, "0.75 eV": 20, "1 eV": 18, "1.25 eV": 23, "1.5 eV": 26, "2 eV": 18, "3 eV": 14, "5 eV": 5.6}, "colour_CIELAB": {"L*": 78, "a*": -1, "b*": 0, "C*": 1}, "sunlight_absorbed_by_an_opaque_piece_percent": 46, "daylight_through_a_10_nm_film_percent": 24, "width_of_hyperbolic_range_eV": 0.0, "absorption_of_a_small_sphere_in_water_um2_per_um3": {"400 to 700 nm": 15, "700 to 1350 nm": 5.2}, "mean_interband_ε2_from_800_to_2500_nm": 23}, "ground_state": {"method": "r²SCAN", "program": "dft", "energy_above_hull_meV_per_atom": 91, "magnetic_order": "none"}, "notes_on_the_results": {"notes": ["The free electrons' plasma energy is 4.01 eV (4.1 across c and 3.9 along c). The mean ε₁ first rises through zero at 0.88 eV, but with an ε₂ of 20 that is too damped to count as a plasmon. The mean ε has no plasmon up to 24 eV.", "Up to 8 eV, the mean ε₂ of the transitions between bands has a local peak of 27 at 1.5 eV. It is already over 1 at 0.3 eV, the lowest energy that is looked at, so no onset is given.", "At 633 nm, by axis, ε is −3.1 + 21i across c and 9.9 + 14i along c. Depending on the polarisation, it reflects 57% across c and 43% along c, a contrast of 15 points by the unrounded values.", "The absorption of a small sphere of it in water has no strong, clear peak between 0.5 and 5 eV, but rises to 70 μm² per μm³ by 5 eV. The sphere's plasmon needs ε₁ near −3.5 and a small ε₂.", "From 1.55 eV to 2.93 eV, ε₁ is negative for one polarisation and positive for another, and that is the widest of several such stretches. But to count as hyperbolic it has to be larger in size than ε₂ in both, and no such range is 0.05 eV wide. Within that stretch it comes nearest at 2.48 eV, where ε is −3.9 + 16i across c and 5.1 + 19i along c."]}, "run_times": {"this_property": ["r²SCAN single point with independent-particle optics (10 atoms, 432 k-points, 161 bands, k·p interpolation between the k-points): 2.2 min on 4 vCPUs (Intel Xeon)."]}}